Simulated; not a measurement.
{"formula": "SrP3", "space_group": "C2/m", "property": "vacancy", "of": {"defect": "Sr vacancy", "charge": 0}, "method": {"name": "r²SCAN supercell, relaxed in a fixed cell", "program": "dft", "known_error": "In 25 pure metals the vacancy's energy was 0.3 eV from the measured one on average and up to 1.1 eV off; no alloy or metallic compound was checked, and of magnetic compounds only two oxides, whose O vacancies were 0.3 and 0.9 eV too high."}, "notes": ["The remaining notes are on the crystal's structure and ground state.", "The measured crystal that matches it was made under high pressure, and may be only metastable at normal pressure."], "caution": "The crystal's structure or ground state is in some doubt; see the notes after the results.", "values": {"formation_energy_with_its_atom_put_in_its_element_eV": null, "element_as": null, "change_of_net_moment_muB": null}, "structure": {"cell": {"a": 9.199, "b": 7.343, "c": 5.747, "beta": 113.31}, "sites": [["Sr", "4i", 0.1624, 0, 0.3546], ["P", "4i", 0.4874, 0, 0.1884], ["P", "8j", 0.1406, 0.2463, 0.8215]], "relaxed_in": "r²SCAN", "starting_structure": "a measured one from the Crystallography Open Database"}, "ground_state": {"method": "r²SCAN", "program": "dft", "energy_above_hull_meV_per_atom": 0, "magnetic_order": "none"}, "notes_on_the_results": {"notes": ["Its energy isn't settled. It seems to shift the Fermi level of so small a supercell, which can make its energy far too high. In a supercell of 64 atoms that repeats every 11.5 Å, the calculation gave 3.74 eV for the vacancy, against fcc Sr (space group Fm-3m, ferromagnetic in r²SCAN, unlike the real metal; the moments lower that metal by about 8 meV per Sr atom). A lone vacancy's energy in this crystal may be very different, so nothing here counts as a value. A learned potential (PET-OMat) gave DFT its first guess.", "The remaining notes are on the crystal's structure and ground state.", "The ground state's bands, in r²SCAN, touch or overlap only slightly, and that functional can close a real gap."]}, "run_times": {"this_property": ["The learned potential PET-OMat, relaxations of a supercell with a vacancy (63 atoms, 1 defect position): 27 s on 16 vCPUs (Intel Xeon).", "r²SCAN relaxation in a fixed cell, 2 runs (9 k-points): 28 s (64 atoms, 5 steps) and 30 s (63 atoms, 6 steps) on 16 vCPUs (AMD EPYC).", "r²SCAN single point, 4 runs (63 atoms): from 15 s (9 k-points) to 41 s (32 k-points) on 16 vCPUs (AMD EPYC), summing to 1.9 min.", "r²SCAN single point, 2 runs (8 atoms): 6 s (72 k-points) and 11 s (256 k-points) on 4 vCPUs (AMD EPYC).", "Together these used 54 vCPU-minutes.", "Its runs, timed or not, include those on the perfect crystal, but not any shared ones behind its element's energy."]}}